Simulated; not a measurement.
{"what": "Modifying a surface, as before an etch: NH₂ replaced by Br, on β-Si₃N₄(10-10) with 4.5 NH₂ and 4.5 NH per nm²", "coverage": "2 exchanges in the cell, which is 1.5 per nm², or 1/3 for each (1×1) cell of the unreconstructed face", "series": "The coverage changes, through 1, 2, 4 and 6 in the cell.", "method": "Plane-wave PAW DFT in our DFT code, with a smooth cutoff centred on 570 eV, a Γ-centred 2×2 mesh, a dipole correction, and Gaussian smearing of 0.02 eV, extrapolated to zero. Slabs and gases were relaxed in r²SCAN+rVV10. RPBE, rev-vdW-DF2 and HSE06 are single points on the r²SCAN+rVV10 structures and lattice, and of those only rev-vdW-DF2 has dispersion. The cell keeps the untreated lattice, so a modified layer can be strained. Energies have no zero-point, thermal or spin–orbit terms, and none is a barrier. Each slab's energy had a search for lower electronic states, spin-polarised ones included (a lighter one in HSE06). Each gas is the lowest of a few shapes, in each functional's own lowest spin, which needn't be the measured ground state.", "starting_surface": "H₃₀N₅₄Si₃₆, over 132.4 Å². The slab was cut from the bulk crystal, with six planes of Si. Its lowest layers are held at the bulk's places, and their cut bonds are capped with H. Its top was annealed with the learned potential PET-MAD-S 1.6, and r²SCAN+rVV10 then chose among several forms.", "search": "Basin hopping with short anneals, on the learned potentials PET-MAD-XS and PET-MAD-S (1.6), which have no spin, tried 4,747 structures, with the added atoms on the surface, in its bonds and beneath it. The lowest structures at a lower coverage (repeated at other sites) and with other added elements were also tried here, first on a learned potential. The surface's own atoms could move, but none was added or lost beyond the exchange, which fixes only the net composition. A structure didn't count if a molecule had come off (but for a hydride that hydrogen bonds hold), if two like added atoms had bonded, if one lay among the held atoms, or if it stood over 6 Å above the starting top. DFT calculated 10 of them and relaxed 8, with PET-MAD-S choosing the optimiser's steps. The lowest in this cell needn't be the real surface's form, nor one that it can reach.", "known_errors": "This surface's values haven't been checked against measurements. On elemental metals, r²SCAN+rVV10 overbound 14 measured adatoms by a mean 12% of their bonds (0.41 eV), and RPBE erred by 5%. Against nine measured enthalpies of reactions among main-group gases, the bare electronic energies were off by a mean 2% (0.16 eV) in r²SCAN+rVV10, 8% in RPBE, 5% in rev-vdW-DF2 and 2% in HSE06. Against four of tungsten's fluorides, which also lack spin–orbit coupling, r²SCAN+rVV10 overbound by a mean 7% (0.9 eV). Removal energies haven't been checked against measurements, and aren't etch rates. They can jump by several eV between coverages, with how well the hole heals. Of about 1,600 whose remaining atoms another calculation also reached, a fifth were over 10% lower with the rest in its lowest known form. RPBE's removal energies can be far below the others'. In one test each on Si, TiN and HfO₂, relaxing the slabs in RPBE at its own volume raised them by 1, 5 and 19% (up to 0.65 eV), which closed under a fifth of that difference. A second search, twice as hard and from another seed, ended over 0.05 eV a cell above or below the first in 3 of 78 plain overlayers, and in 33 of 76 rebuilt layers. Those 33 differed by a median 3% of the mean reaction energy (0.04 eV), and four by over 10%. On the same structures and one k-point, VASP differed from our DFT code by a mean 0.7% in both 173 reaction energies (0.01 eV) and 100 removal energies (0.03 eV).", "lowest_structure_in_r²SCAN+rVV10": "The added atoms lie on the surface, and break none of its back bonds.", "reaction_energies_eV (negative is downhill)": [{"reaction": "NH₂(surface) + HBr(g) → Br(surface) + NH₃(g)", "mean_from_the_starting_surface": {"r²SCAN+rVV10": -0.17, "RPBE": -0.16, "rev-vdW-DF2": -0.16, "HSE06": -0.15}, "methods_on_its_sign": "they agree", "mean_from_1_to_2_in_the_cell": {"r²SCAN+rVV10": -0.1, "RPBE": -0.11, "rev-vdW-DF2": -0.1, "HSE06": -0.07}}, {"reaction": "NH₂(surface) + 1/2 Br₂(g) → Br(surface) + 1/2 N₂(g) + H₂(g)", "mean_from_the_starting_surface": {"r²SCAN+rVV10": 0.3, "RPBE": 0.17, "rev-vdW-DF2": 0.24, "HSE06": 0.42}, "methods_on_its_sign": "they agree"}], "the_modified_layer": {"about": "All in r²SCAN+rVV10, as means over each group. For the surface's own atoms, two numbers are the values before and after the modification. Bonds are judged by distance. A back bond joins two of the starting surface's atoms, other than H and terminal groups, and counts as broken once it's 25% longer or another atom has gone into it. ICOHP (more negative for a stronger covalent bond, and not a bond energy) and the bond order ICOBI come from our DFT code's own, still provisional projection, and compare only between bonds of the same elements. Bader's charges are left out where their basins are in doubt. Löwdin's depend on the projection, and show only trends.", "added_atoms": [{"atoms": "2 Br, bonded to 1 Si", "height_over_those_Å": 2.28, "Bader_charge_e": -0.75, "Löwdin_charge_e": -0.28, "Br–Si": {"length_Å": 2.292, "ICOHP_eV": -5.79, "ICOBI": 0.77}}], "lowest_and_highest_added_atom_over_the_starting_top_Å": [0.02, 0.04], "mean_distance_to_the_nearest_like_added_atom_Å": {"Br": 5.87}, "the_surface's_atoms": [{"atoms": "2 Si, bonded to 1 Br of the added atoms", "rise_Å": -0.03, "Bader_charge_e": [3.21, 3.1], "change_of_Löwdin_charge_e": -0.14, "back_bonds_an_atom": {"before": 3.0, "kept": 3.0}, "kept_back_bonds": {"to": "N", "length_Å": [1.733, 1.721], "ICOHP_eV": [-8.15, -8.24], "ICOBI": [0.793, 0.837]}}], "broken_back_bonds_in_the_cell": 0}, "levels_eV": {"about": "The edges are the highest filled and lowest empty levels on the mesh, from the vacuum over the top face. The whole slab's are often states of its untreated back, so the upper half's take only levels with a third or more of their weight above about the starting slab's middle, and can jump by 1 eV or more as a level crosses that share. They are a thin slab's, which may be surface states, and aren't the bulk's ionisation energy or electron affinity.", "edges": {"r²SCAN+rVV10": {"before": {"whole_slab": [-4.79, -0.71], "upper_half": [-4.79, -0.71]}, "after": {"whole_slab": [-5.37, -1.02], "upper_half": [-5.37, -1.02]}}, "HSE06": {"before": {"whole_slab": [-5.43, -0.76], "upper_half": [-5.43, -0.76]}, "after": {"whole_slab": [-6.02, -1.01], "upper_half": [-6.02, -1.01]}}}, "rise_of_the_vacuum_level_over_the_held_atoms'_potential": {"r²SCAN+rVV10": 0.68, "RPBE": 0.66, "rev-vdW-DF2": 0.64, "HSE06": 0.68}}, "other_structures": {"others_that_r²SCAN+rVV10_relaxed_to_within_0.01_to_0.2_eV_a_cell": 5}, "structure": {"about": "Relaxed in r²SCAN+rVV10, in Cartesian Å, and without its 60 deepest atoms.", "cell": [[11.558, 0.0, 0.0], [-1.572, 11.451, 0.0], [0.0, 0.0, 29.0]], "added": ["Br 3.77 7.45 11.12", "Br -0.85 11.08 11.09"], "others": ["H 1.67 9.21 11.18", "H 10.46 1.83 11.14", "H 5.99 5.69 11.13", "H 7.08 3.78 11.04", "H 8.41 2.74 11.02", "H 9.67 0.44 10.84", "H 4.63 4.84 10.82", "H 0.22 8.52 10.78", "N 7.96 3.55 10.61", "N 9.79 1.39 10.52", "N 5.57 5.02 10.49", "N 1.14 8.75 10.45", "H -0.02 4.91 9.22", "H 4.98 10.63 9.22", "H 9.37 6.79 9.20", "H 4.40 1.05 9.20", "H 2.21 2.96 9.20", "H 7.20 8.68 9.20", "Si 7.91 3.51 8.91", "Si 3.54 7.33 8.84", "Si 10.05 1.57 8.83", "Si 1.31 9.17 8.82", "Si 5.70 5.36 8.81", "Si -0.85 11.13 8.80", "N 0.15 1.23 8.37", "N 2.96 8.88 8.37", "N 0.77 10.76 8.37", "N 9.53 3.14 8.36", "N 7.32 5.06 8.36", "N 5.14 6.94 8.34", "N 1.95 3.34 8.30", "N 4.15 1.43 8.30", "N 6.95 9.06 8.30", "N 4.76 10.98 8.30", "N -0.23 5.25 8.29", "N 9.13 7.16 8.29", "N 2.46 6.13 8.22", "N 9.64 9.94 8.18", "N 6.84 2.32 8.17", "N 9.02 0.39 8.13", "N 4.63 4.20 8.12", "N 0.25 8.03 8.08", "Si 0.81 6.45 7.68", "Si 3.00 4.55 7.68", "Si 7.38 0.75 7.68", "Si 5.21 2.63 7.68", "Si 7.99 10.27 7.67", "Si 10.18 8.35 7.66", "Si 10.42 4.17 7.31", "Si 3.25 0.36 7.31", "Si 1.06 2.27 7.31", "Si 3.87 9.91 7.31", "Si 8.23 6.08 7.31", "Si 6.05 7.99 7.30"]}, "run_times": ["r²SCAN+rVV10 relaxation of the starting surface in our DFT code, with other functionals' single points (120 atoms): 302 s on 16 vCPUs (AMD EPYC).", "r²SCAN+rVV10 relaxations of a gas in our DFT code, with other functionals' single points, 5 runs (2 to 4 atoms): 29 to 321 s each on 8 vCPUs (AMD EPYC).", "r²SCAN+rVV10 relaxations with the treatment undone, in our DFT code (120 atoms): 670 s on 16 vCPUs (AMD EPYC).", "HSE06 single points in our DFT code, from r²SCAN+rVV10's states, 2 runs (116 to 120 atoms): 30 to 34 s each on one H100.", "basin hopping on the learned potentials PET-MAD-XS and PET-MAD-S (1.6), 2 runs (116 atoms): 1,079 to 1,351 s each on 16 vCPUs (AMD EPYC).", "r²SCAN+rVV10 relaxations of a coverage's candidates in our DFT code, with other functionals' single points (116 atoms): 1,658 s on 16 vCPUs (AMD EPYC).", "relaxations with a learned potential, and not DFT, 2 runs (116 atoms): 1 s each on one shared H100.", "a look for atoms to remove, on the learned potential PET-MAD-S (1.6): 1 s on 16 vCPUs (AMD EPYC 9755)."]}